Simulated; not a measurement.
{"formula": "LaZr3F15", "space_group": "R3m", "property": "second-order optical susceptibility", "method": {"name": "r²SCAN perturbation theory to third order, for the electrons at low frequency with the ions held", "program": "The DFT code, with our own scripts for the figures over directions", "known_error": "In our tests on 17 crystals with gaps over 1.5 eV in r²SCAN, a main entry was typically 15% from the one measured with infrared light and at worst 3 times it, in NaNO₂, and small entries were far rougher."}, "notes": ["The response has local fields but no excitons, and keeps r²SCAN's own gap, which is about 6.7 eV on its k-mesh, though a mesh can miss the band edges.", "d is half of χ⁽²⁾, in Voigt's notation with x along a and z along c. Symmetry, and Kleinman's at low frequency, gives the entries that aren't listed, and all change sign in the inverted crystal.", "A powder's d is Kurtz and Perry's root mean square over orientations, which ignores phase matching. The largest d is a size, without its sign.", "Miller's ratio is the powder's d over the cube of the mean linear susceptibility.", "The remaining notes are on the crystal's structure and ground state.", "The gap of a halide in r²SCAN is typically 25 to 35% too narrow, by our tests."], "caution": "Some of these results are doubtful; see the notes after them.", "values": {"powder_d_pm_per_V": 0.24, "largest_d_with_pump_and_harmonic_polarised_alike_pm_per_V": 0.35, "light_polarised_for_that_d": "at θ = 69° from z and φ = 30° from x", "d_pm_per_V": {"d33": -0.26, "d22": -0.24, "d31": 0.18}, "refractive_indices_for_light_polarised": {"across c": 1.563, "along c": 1.564}, "miller_ratio_pm_per_V": 0.081}, "structure": {"cell": {"a": 12.407, "c": 6.213}, "sites": [["La", "3a", 0, 0, 0.0217], ["Zr", "9b", 0.1442, 0.8558, 0.5161], ["F", "9b", 0.0741, 0.9259, 0.3107], ["F", "9b", 0.0801, 0.9199, 0.755], ["F", "9b", 0.2189, 0.7811, 0.7028], ["F", "18c", 0.0802, 0.3746, 0.2954]], "relaxed_in": "r²SCAN", "starting_structure": "a calculated one from the Open Quantum Materials Database"}, "ground_state": {"method": "r²SCAN", "program": "dft", "energy_above_hull_meV_per_atom": 23, "magnetic_order": "none"}, "notes_on_the_results": {"notes": ["A polar vibration, at 20 cm⁻¹, is too near zero to tell whether the crystal would distort."]}, "run_times": {"this_property": ["r²SCAN DFPT Raman tensors and χ⁽²⁾ with their ground state (19 atoms, 3×3×3 k-mesh, further k-points of its own for the field's response): 2.1 min on 16 vCPUs (Intel Xeon)."]}}